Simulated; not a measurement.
{"formula": "Ag2Te3Se4", "space_group": "C2/c", "property": "Bader charges", "method": {"name": "r²SCAN+rVV10, with Bader's analysis of the density", "program": "our DFT code", "known_error": "In our tests on over 100 crystals, our DFT code's and VASP's mean charges of an element differed by 0.01 e in the median, and by about 0.3 e at most, in perchlorates, where our DFT code's match a calculation with all the electrons."}, "notes": ["Sites are numbered by element in the order of the structure's list, and are given only where an element's atoms differ by 0.05 e or more.", "A Bader charge is not an oxidation state: in a salt it's usually smaller, and in an alloy it also counts how the atoms share the space.", "Our own script averages the atoms' charges, and gives any maximum of the density on a bond between two like atoms of a non-metal or metalloid to those atoms.", "Electrons between the atoms, as in an electride, count as an atom's unless the density has a maximum there.", "The values leave out spin–orbit coupling."], "structure": {"cell": {"a": 12.766, "b": 11.038, "c": 7.591, "beta": 111.01}, "sites": [["Ag", "8f", 0.2164, 0.1013, 0.3638], ["Te", "4e", 0, 0.3909, 0.25], ["Te", "8f", 0.1324, 0.1221, 0.9648], ["Se", "8f", 0.1042, 0.2481, 0.5111], ["Se", "8f", 0.1683, 0.3897, 0.024]], "relaxed_in": "r²SCAN+rVV10", "starting_structure": "a calculated one from the Alexandria database"}, "values": {"mean_charges_e": {"Ag": 0.28, "Te": 0.35, "Se": -0.4}, "charges_of_unlike_sites_e": {"Te1": 0.61, "Te2": 0.22, "Se1": -0.43, "Se2": -0.37}, "mean_basin_volumes_Å3": {"Ag": 21.4, "Te": 30.9, "Se": 28.5}}, "ground_state": {"method": "r²SCAN+rVV10", "program": "our DFT code", "energy_above_hull_meV_per_atom": 88, "magnetic_order": "none"}, "run_times": {"this_property": ["Our DFT code, r²SCAN+rVV10 single point with Bader charges (18 atoms, 175 k-points): 30 s on 16 vCPUs (AMD EPYC)."]}}